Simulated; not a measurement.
{"formula": "Hf3Zr3MnSn2", "space_group": "P-62m", "property": "relaxed structure and formation energy", "method": {"name": "r²SCAN", "program": "dft", "known_error": "On magnetic metals in our tests, it missed measured formation enthalpies by 0.08 eV per atom and volumes by 2% on average. Its competing phases and elements may have used any of our builds. Put on one zero, their energies agreed within 0.13 meV per atom in nine of ten, but about one magnetic run in fifty ended in another state."}, "notes": ["A learned potential took the relaxation's first steps, and DFT finished it. No distortion of lower symmetry was looked for, except any that an order of spins or orbitals brings, so the crystal may be unstable against one.", "The values with spin–orbit coupling rest on a further run, with no atom moved and the spins started along c. All the others leave it out.", "The hull is built from a list of measured and predicted phases of these elements, in the same method. Most of those were relaxed by a learned potential and then loosely by DFT, which in a few left the potential's cell as it was.", "In our tests the cohesive energies of 22 transition metals missed by 0.4 eV per atom on average, and a compound carries its elements' errors in proportion.", "The states at the Fermi level are averaged over about 0.1 eV.", "Our list of phases has no other structure of this formula, so none was compared.", "r²SCAN puts grey tin, the reference for Sn, about 0.1 eV per atom too far below white tin, the metal (against the real difference in Mehl et al., arXiv:2010.07168). So a metal's formation energy can be about 0.1 eV too high for each Sn atom, as our fit to measured intermetallics also finds, with a wide scatter. That changes its energy above the hull only where elemental Sn is a competing phase.", "r²SCAN can give a metal moments that are too large, or that the real one lacks, and can choose the wrong order."], "caution": "Some of these results are doubtful; see the notes after them.", "structure": {"cell": {"a": 7.899, "c": 3.565}, "sites": [["Hf", "3f", 0.3894, 0, 0], ["Zr", "3g", 0.7533, 0, 0.5], ["Mn", "1a", 0, 0, 0], ["Sn", "2d", "1/3", "2/3", 0.5]], "relaxed_in": "r²SCAN", "before_relaxation": {"source": "a calculated one from the Open Quantum Materials Database", "space_group": "P-62m", "cell": {"a": 8.036, "c": 3.413}, "sites": [["Hf", "3f", 0.3816, 0, 0], ["Zr", "3g", 0.7543, 0, 0.5], ["Mn", "1a", 0, 0, 0], ["Sn", "2d", "1/3", "2/3", 0.5]]}}, "values": {"formation_energy_eV_per_atom": -0.302, "energy_above_hull_meV_per_atom": 95, "cohesive_energy_eV_per_atom": 5.4, "band_gap_eV": 0.0, "states_at_fermi_level_per_eV_per_atom": 0.8, "unenhanced_sommerfeld_coefficient_mJ_per_K2_per_mol_of_atoms": 1.89, "density_g_per_cm3": 9.5, "volume_Å3_per_atom": 21.4, "magnetic_order": "antiferromagnetic", "kind_of_order_is_decided_in_this_method": true, "net_moment_μB_per_formula_unit": 0.0, "formation_energy_with_spin_orbit_eV_per_atom": -0.303, "band_gap_with_spin_orbit_eV": 0.0, "states_at_fermi_level_with_spin_orbit_per_eV_per_atom": 0.81, "dimensions_of_bonding": 3, "is_polar": false, "nearest_neighbours_Å": {"Zr–Mn": 2.64, "Hf–Sn": 3.02}, "neighbours": {"Hf": "4 Sn at 3.02 Å, 1 Mn at 3.08 Å, 6 Zr (4 at 3.23 and 2 at 3.38 Å) and 2 Hf at 3.56 Å", "Zr": "2 Mn at 2.64 Å (85° apart), 2 Sn at 3.03 Å, 6 Hf (4 at 3.23 and 2 at 3.38 Å) and 4 Zr (2 at 3.38 and 2 at 3.56 Å)", "Mn": "6 Zr at 2.64 Å and 3 Hf at 3.08 Å", "Sn": "6 Hf at 3.02 Å, 3 Zr at 3.03 Å and 2 Sn at 3.56 Å"}, "shortest_distances_of_other_pairs_Å": {"Mn–Mn": 3.56}, "lowest_mixture_of_other_formulas": [{"formula": "Zr5Sn3", "space_group": "P6_3/mcm", "share_of_atoms": 0.474, "formation_energy_eV_per_atom": -0.633, "structure_is_from": "the Materials Project"}, {"formula": "Hf", "share_of_atoms": 0.241}, {"formula": "HfMn2", "space_group": "P6_3/mmc", "share_of_atoms": 0.167, "formation_energy_eV_per_atom": -0.192, "structure_is_from": "the Materials Project"}, {"formula": "Hf5Zr5Sn6", "space_group": "Amm2", "share_of_atoms": 0.118, "formation_energy_eV_per_atom": -0.545, "structure_is_from": "Alexandria"}], "energy_above_that_mixture_meV_per_atom": 95}, "notes_on_the_results": {"notes": ["The formation energy is relative to hcp Hf, ω-Zr (lower in r²SCAN than its usual form), antiferromagnetic δ-Mn (lower in r²SCAN than its usual form) and grey Sn.", "In its magnetic order, a distortion shifts atoms by up to 0.02 Å, which is averaged out in the structure that is given."]}, "run_times": {"relaxation_and_ground_state": ["The learned potential PET-OMat, first guess at the structure, which DFT may not use (9 atoms): 8 s on 4 vCPUs (AMD EPYC).", "r²SCAN single point, 7 runs (9 atoms): from 11 s (63 k-points, spin-polarised) to 84 s (576 k-points, spin-polarised, light settings) on 4 vCPUs, summing to 6.1 min.", "r²SCAN single point, 11 runs (spin-polarised): from 14 s (9 atoms, 686 k-points) to 5.8 min (36 atoms, 144 k-points, light settings) on 16 vCPUs, summing to 18 min.", "r²SCAN relaxation, 4 runs (spin-polarised): from 21 s (9 atoms, 250 k-points, 3 steps) to 2.5 min (18 atoms, 120 k-points, 6 steps) on 16 vCPUs, summing to 5.0 min.", "r²SCAN single point with band energies (18 atoms, 336 k-points, bands at 128 k-points, spin-polarised): 2.7 min on 16 vCPUs (Intel Xeon).", "r²SCAN single point with density of states (18 atoms, 64 k-points, 512-point k-mesh for the density of states, spin-polarised): 33 s on 16 vCPUs (AMD EPYC).", "r²SCAN+SOC single point with density of states (18 atoms, 64 k-points, 512-point k-mesh for the density of states): 3.9 min on 16 vCPUs (Intel Xeon).", "Together these used 8.4 vCPU-hours."]}}